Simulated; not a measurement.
{"title": "On MgF₂(110), SnCl₄ hands one Cl to one Mg atom, and leaves with one of the surface's halogen atoms", "sort": "barrier of a ligand exchange", "process": "A model of a step in thermal atomic layer etching. Materials and reagents are varied systematically, so this pair needn't be a known or workable etch.", "equation": "F* + SnCl₄ → Cl* + SnFCl₃", "notation": "A star marks what is bound to the surface. Each gas is the one written molecule, though some would condense or form dimers, as those of Al and Ga do strongly.", "surface": "MgF₂(110). The reacting atom is one of the top Mg atoms, chosen for its low coordination. It starts with 5 F as neighbours, of which no F is terminal. Only paths that hand the ligand to that atom were searched.", "series": [{"series": "On fluorides and fluorinated surfaces, SnCl₄ hands one Cl to a metal atom, and leaves with one of the surface's halogen atoms", "what_changes": "the surface", "here": "MgF₂(110)"}, {"series": "On the (110) face of a rutile difluoride, SnCl₄ hands one Cl to a metal atom, and leaves with one of the surface's halogen atoms", "what_changes": "the compound", "here": "MgF₂"}, {"series": "On MgF₂(110), a reagent hands one Cl to one Mg atom, and leaves with one of the surface's halogen atoms", "what_changes": "the reagent", "here": "SnCl₄"}, {"series": "On MgF₂(110), MCl₄ hands one Cl to one Mg atom, and leaves with one of the surface's halogen atoms", "what_changes": "the central atom M", "here": "Sn"}], "method": {"slab": "The slab was cut from the crystal, at r²SCAN+rVV10's lattice, as a stoichiometric and nonpolar one whose ending the learned potential PET-MAD chose. Both its sides were relaxed in r²SCAN+rVV10 before its lowest atoms were held. For this record DFT relaxed all but the 40 held atoms of the slab's 144 (Mg₄₈F₉₆), in a periodic cell of 13.02 by 13.78 Å at 62° (1.58 nm²) that is 27.5 Å high.", "dft": "Plane-wave PAW DFT, with a cutoff of 570 eV (around which the plane waves fade out), the Γ point alone, Gaussian smearing of 0.02 eV and a dipole correction. Each gas is one molecule in a box, at the same cutoff. Structures were converged on r²SCAN+rVV10's own forces, to 0.03 eV/Å unless a doubt says otherwise, by our optimiser, in which a learned potential only chooses the next point. Each energy is then a single point with a search for lower electronic states, magnetic ones included. The values in HSE06-D3(BJ), rev-vdW-DF2, RPBE and ωB97M-V are such single points on r²SCAN+rVV10's structures, and not those methods' own minima or saddles. RPBE has no dispersion term, so can put a state that dispersion binds, as it does a large adsorbed molecule, far too high.", "search": "Paths were searched with the potential PET-MAD (PET-MAD-S 1.6, learned from r²SCAN without spin), with D3(BJ) added. From 64 choices of reacting atoms it relaxed 191 poses with the bonds half made, tried to climb from 32 of them to saddles, and drove the bonds from 20 other starts, and found 18 paths, repeats included. The choices were of these sorts: Sn goes to a bridging F that isn't bonded to that Mg atom; Sn goes to a bridging F of the same Mg atom. 2 of the lowest paths were then tried in the DFT run that was kept. The record gives one that runs downhill from the gas if there is one, and otherwise the lowest, preferring those without side reactions. Each saddle has a negative curvature in DFT, and was followed down on both sides. A lower path, or another reaction altogether, may exist. Any barrier between the gas and the path's start wasn't searched for in DFT. Where a path's products lie above its saddle, it was ranked mostly by their energy in the potential. The potential also searched for deeper bound states, from about 30 starts in which the ligand had already passed. By the potential, none was deep enough for its rise to the products to exceed the path's largest.", "zero_point_terms": "They are harmonic, from the vibrations of 14 atoms at and around the reacting bonds, with all the others held.", "warnings": "The optimiser's points go through the program's interface for dynamics, which can warn of a trajectory's energy whenever the search jumps to an unrelated structure. A real change of electronic state at a given structure shows against its single point, and is then listed as a doubt."}, "known_errors": ["This sort missed our check against the temperatures at which chlorosilanes begin to exchange Cl for F on fluoride powders, which tests only an order. Over 14 cases, the path's highest point over the free reagent in r²SCAN+rVV10 put 16 of 22 like pairs (73%) in the measured order, where the mark was 75% and chance gives 50%. No other reagent or sort of surface was tested. Si(CH₃)₄, which doesn't react, lay above SiCl₄ on 5 of the 5 fluorides that have both values, where the mark was 5 of 6. No single step's measured barrier was found.", "A search with twice the effort and another seed led DFT to a highest saddle or a product over 0.1 eV lower in 8 of 28 repeated cases (by up to 1.19 eV), and to another sort of outcome in 3. On bare oxides alone, it found a lower one in 4 of 7. A finer k-mesh changed 14 cases' energies by 0.003 eV on average (0.4% of their mean size), and by at most 0.01.", "Molecules and crystals passed our check of the changes between like cases, against measured or tabulated enthalpies, which include the vibrations that these energies lack. r²SCAN+rVV10's mean errors, with their shares of the enthalpies' mean size, were 0.17 eV (5%) for 19 sublimations of halides, 0.10 eV (9%) for 13 gaseous dimers and adducts, 0.31 eV (33%) for 9 gas reactions that each exchange two to four F for Cl (half of it from InF₃ alone) and 0.33 eV (35%) for 4 reactions that form gaseous acetylacetonates. In the first two groups its values mostly lie above the enthalpies. On r²SCAN+rVV10's structures the four shares were 4, 8, 50 and 52% in HSE06-D3(BJ); 11, 10, 39 and 46% in rev-vdW-DF2; 43, 42, 41 and 53% in RPBE; 4, 5, 35 and 24% in ωB97M-V.", "Energies are electronic ones, extrapolated to no smearing, with no zero-point, thermal or entropy terms and no spin–orbit coupling. They hold for this slab and coverage, and the slab's size wasn't varied for this case."], "doubts": ["Some of these results are doubtful; see the notes after them."], "reacting_bonds": {"site_and_mechanism": "Sn goes to a bridging F that isn't bonded to that Mg atom", "bonds_to_form": ["Cl149–Mg47", "Sn145–F129"], "bonds_to_break": ["Sn145–Cl149"]}, "outcome": "One saddle was found on the path. The step's largest rise is from the path's start to the products apart.", "values": [{"quantity": "barrier", "definition": "The energy of the saddle less that of the path's start.", "eV": {"r²SCAN+rVV10": 0.69, "HSE06-D3(BJ)": 0.65, "rev-vdW-DF2": 0.67, "RPBE": 0.68, "ωB97M-V": 0.65}, "agreement": "The slab's 4 methods with dispersion span 0.04 eV, or 6% of r²SCAN+rVV10's value.", "zero_point_term_to_add_eV": {"r²SCAN+rVV10": 0.0}}, {"quantity": "saddle's energy from the gas", "definition": "The energy of the saddle less that of the reactants apart. It's negative where the saddle lies below the gas's level.", "eV": {"r²SCAN+rVV10": -0.71, "HSE06-D3(BJ)": -0.64, "rev-vdW-DF2": -0.29, "RPBE": 0.97, "ωB97M-V": -0.64}, "agreement": "The slab's 4 methods with dispersion agree on the sign, and span 0.42 eV, or 59% of r²SCAN+rVV10's value. RPBE, without dispersion, has the opposite sign to r²SCAN+rVV10.", "zero_point_term_to_add_eV": {"r²SCAN+rVV10": 0.03}}, {"quantity": "reverse barrier", "definition": "The energy of the saddle less that of the path's end.", "eV": {"r²SCAN+rVV10": 0.3, "HSE06-D3(BJ)": 0.25, "rev-vdW-DF2": 0.17, "RPBE": -0.07, "ωB97M-V": 0.28}, "agreement": "The slab's 4 methods with dispersion span 0.13 eV, or 43% of r²SCAN+rVV10's value. RPBE, without dispersion, has the opposite sign to r²SCAN+rVV10.", "zero_point_term_to_add_eV": {"r²SCAN+rVV10": -0.01}}, {"quantity": "largest rise", "definition": "Each method's own largest rise from one state to a later one, between the reactants and the products, among the states that it calculated. In r²SCAN+rVV10 it's from the path's start to the products apart.", "eV": {"r²SCAN+rVV10": 2.9, "HSE06-D3(BJ)": 2.77, "rev-vdW-DF2": 2.46, "RPBE": 1.58, "ωB97M-V": 2.77}, "agreement": "The slab's 4 methods with dispersion span 0.44 eV, or 15% of r²SCAN+rVV10's value.", "zero_point_term_to_add_eV": {"r²SCAN+rVV10": -0.03}}, {"quantity": "adsorption energy", "definition": "The energy of the path's start less that of the reactants apart. It's negative where the gas binds. That state is a chemically bound adduct, with Sn145–F129 formed. Only places near the reacting sites were searched.", "eV": {"r²SCAN+rVV10": -1.4, "HSE06-D3(BJ)": -1.29, "rev-vdW-DF2": -0.96, "RPBE": 0.29, "ωB97M-V": -1.29}, "agreement": "The slab's 4 methods with dispersion agree on the sign, and span 0.44 eV, or 31% of r²SCAN+rVV10's value. RPBE, without dispersion, has the opposite sign to r²SCAN+rVV10.", "zero_point_term_to_add_eV": {"r²SCAN+rVV10": 0.03}}, {"quantity": "reaction energy", "definition": "The energy of the products apart less that of the reactants apart. It's negative where the step releases energy. The surface after was relaxed from this path's end, and may not be in its lowest form.", "eV": {"r²SCAN+rVV10": 1.5, "HSE06-D3(BJ)": 1.48, "rev-vdW-DF2": 1.5, "RPBE": 1.58, "ωB97M-V": 1.48}, "agreement": "The slab's 4 methods with dispersion agree on the sign, and span 0.02 eV, or 1% of r²SCAN+rVV10's value. RPBE, without dispersion, has the same sign as r²SCAN+rVV10.", "zero_point_term_to_add_eV": {"r²SCAN+rVV10": 0.0}}, {"quantity": "reaction energy before anything leaves", "definition": "The energy of the path's end less that of the reactants apart.", "eV": {"r²SCAN+rVV10": -1.02, "HSE06-D3(BJ)": -0.89, "rev-vdW-DF2": -0.46, "RPBE": 1.03, "ωB97M-V": -0.92}, "agreement": "The slab's 4 methods with dispersion agree on the sign, and span 0.56 eV, or 55% of r²SCAN+rVV10's value. RPBE, without dispersion, has the opposite sign to r²SCAN+rVV10.", "zero_point_term_to_add_eV": {"r²SCAN+rVV10": 0.04}}, {"quantity": "desorption energy of what leaves", "definition": "The energy of the products apart less that of the path's end. It includes the surface's relaxation afterwards, and no barrier to it was searched for.", "eV": {"r²SCAN+rVV10": 2.52, "HSE06-D3(BJ)": 2.37, "rev-vdW-DF2": 1.96, "RPBE": 0.55, "ωB97M-V": 2.39}, "agreement": "The slab's 4 methods with dispersion agree on the sign, and span 0.56 eV, or 22% of r²SCAN+rVV10's value. RPBE, without dispersion, has the same sign as r²SCAN+rVV10.", "zero_point_term_to_add_eV": {"r²SCAN+rVV10": -0.04}}, {"quantity": "reaction energy once the surface has settled", "definition": "The same equation's energy, with the surface after in the lowest form that a separate search found for the ligand on that atom. It was relaxed by DFT, at a cutoff of 570 eV throughout, and no path to it was calculated. This record's doubts don't cover that form.", "eV": {"r²SCAN+rVV10": 1.18, "rev-vdW-DF2": 1.24, "RPBE": 1.41, "HSE06-D3(BJ)": 1.15, "ωB97M-V": 1.17}, "agreement": "The slab's 4 methods with dispersion agree on the sign, and span 0.09 eV, or 8% of r²SCAN+rVV10's value. RPBE, without dispersion, has the same sign as r²SCAN+rVV10."}], "rate_constants": {"about": "log₁₀ of rates in s⁻¹ over one saddle at one site, by harmonic transition-state theory. Each takes its method's energies, and r²SCAN+rVV10's quantum vibrations of the atoms that the zero-point terms cover, with those under 50 cm⁻¹ raised to that. The spread is that of the methods with dispersion. It isn't the whole error, since tunnelling, other paths, anharmonic motion and the other atoms' entropy are left out. None is given where a barrier is too low for the theory, or from a molecule that the method binds by under 3kT. They haven't been checked against measurements, and aren't rates of growth or etching.", "tables": [{"of": "From the gas over the saddle. It's for a free site and an ideal gas at 1 Torr, and holds while adsorbed molecules mostly desorb again. None is given where they would mostly fill the site. The products lie above this saddle, so the whole step can be far slower.", "rates": [{"celsius": 150, "log10_per_second": {"r²SCAN+rVV10": null, "HSE06-D3(BJ)": null, "rev-vdW-DF2": 2.3, "RPBE": -12.7, "ωB97M-V": null}}, {"celsius": 250, "log10_per_second": {"r²SCAN+rVV10": null, "HSE06-D3(BJ)": null, "rev-vdW-DF2": 1.8, "RPBE": -10.3, "ωB97M-V": null}}, {"celsius": 350, "log10_per_second": {"r²SCAN+rVV10": null, "HSE06-D3(BJ)": 4.4, "rev-vdW-DF2": 1.5, "RPBE": -8.6, "ωB97M-V": 4.3}}]}, {"of": "From the path's start over the saddle. The molecule can desorb instead, so this doesn't rank gases by how readily they react. The products lie above this saddle, so the whole step can be far slower.", "rates": [{"celsius": 150, "log10_per_second": {"r²SCAN+rVV10": 3.9, "HSE06-D3(BJ)": 4.4, "rev-vdW-DF2": 4.2, "RPBE": null, "ωB97M-V": 4.4}, "spread_in_decades": 0.5}, {"celsius": 250, "log10_per_second": {"r²SCAN+rVV10": 5.5, "HSE06-D3(BJ)": 5.8, "rev-vdW-DF2": 5.7, "RPBE": null, "ωB97M-V": 5.9}, "spread_in_decades": 0.4}, {"celsius": 350, "log10_per_second": {"r²SCAN+rVV10": 6.6, "HSE06-D3(BJ)": 6.8, "rev-vdW-DF2": 6.7, "RPBE": null, "ωB97M-V": 6.9}, "spread_in_decades": 0.3}]}, {"of": "Backwards from the path's end over the saddle. The molecule can desorb instead, so this doesn't rank gases by how readily they react.", "rates": [{"celsius": 150, "log10_per_second": {"r²SCAN+rVV10": 9.2, "HSE06-D3(BJ)": 9.8, "rev-vdW-DF2": 10.8, "RPBE": null, "ωB97M-V": 9.5}, "spread_in_decades": 1.6}, {"celsius": 250, "log10_per_second": {"r²SCAN+rVV10": 9.9, "HSE06-D3(BJ)": 10.4, "rev-vdW-DF2": 11.2, "RPBE": null, "ωB97M-V": 10.1}, "spread_in_decades": 1.3}, {"celsius": 350, "log10_per_second": {"r²SCAN+rVV10": 10.3, "HSE06-D3(BJ)": 10.8, "rev-vdW-DF2": 11.4, "RPBE": null, "ωB97M-V": 10.5}, "spread_in_decades": 1.1}]}]}, "notes": ["The potential also found a route to the products apart with no saddle, whose top it puts at +1.6 eV, so the gas may be able to leave without crossing this one.", "The bond Sn145–F129 is already made at the path's start, so the reagent is chemically bound there, and any barrier to that bond's forming is unknown.", "The first search's path had its top at -0.71 eV from the reactants apart in r²SCAN+rVV10, and a saddle at which none of the step's bonds was clearly changing. So the search was repeated from another seed. That gave a path whose saddles and end reach -0.71 eV, and whose reaction energy is +1.50 eV. It may have had no saddle, or a higher start. It was less sound or not clearly better, so this record gives the first. The first's reaction energy is +1.50 eV."], "states": {"about": "All of these are r²SCAN+rVV10's, unless a key names another method. An atom's number is its place in the cell, and a bonded neighbour is any atom within about 1.3 times the sum of the covalent radii, which at a saddle can be a mere contact. Energies count from the surface before the step, with any arriving gas far away. An imaginary wavenumber is from DFT's curvature along a direction that the optimiser's model gave, so its size is a lower limit. A slab's gap and edges are those of the whole thin slab at its k-points, surface states and underside included, so they aren't the material's own. Where a molecule has no bound empty level, its LUMO is a state of its box. The dipole is the whole cell's, and is positive where its positive end is on top.", "in_order": [{"state": "the surface before the step", "is": "a minimum", "bonded_neighbours_Å": {"Mg47": "F111 1.91, F96 1.96, F128 1.96, F121 1.96, F118 1.96", "F129": "Mg22 1.90, Mg20 1.90"}, "bader_charges_e": {"Mg47": 1.8, "F129": -0.89}, "gap_eV": {"r²SCAN+rVV10": 6.8, "HSE06-D3(BJ)": 8.13}, "band_edges_from_the_vacuum_eV": {"r²SCAN+rVV10": {"highest_filled": -9.2, "lowest_empty": -2.39}, "HSE06-D3(BJ)": {"highest_filled": -10.34, "lowest_empty": -2.21}}, "dipole_e_Å": 0.0}, {"state": "the arriving gas", "is": "a molecule of SnCl₄", "lengths_Å": {"Sn145–Cl149": 2.3}, "bonded_neighbours_Å": {"Sn145": "Cl146 2.29, Cl147 2.29, Cl148 2.30, Cl149 2.30", "Cl149": "Sn145 2.30"}, "bader_charges_e": {"Sn145": 2.08, "Cl149": -0.52}, "homo_lumo_gap_eV": {"r²SCAN+rVV10": 4.75, "HSE06-D3(BJ)": 5.72}}, {"state": "the path's start", "is": "a minimum", "energy_eV": -1.4, "lengths_Å": {"Cl149–Mg47": 3.01, "Sn145–F129": 2.16, "Sn145–Cl149": 2.48}, "bonded_neighbours_Å": {"Mg47": "F118 1.94, F111 1.96, F96 1.97, F121 1.98, F128 2.00", "F129": "Mg20 2.00, Mg22 2.07, Sn145 2.16", "Sn145": "F129 2.16, F136 2.17, Cl148 2.31, Cl147 2.31, Cl149 2.48, Cl146 2.49", "Cl149": "Sn145 2.48"}, "bader_charges_e": {"Mg47": 1.8, "F129": -0.85, "Sn145": 2.29, "Cl149": -0.66, "sum over the atoms from the gas": -0.09}, "gap_eV": {"r²SCAN+rVV10": 4.21, "HSE06-D3(BJ)": 5.16}, "dipole_e_Å": -0.38, "other_bonds_since_the_reactants": "Mg41–Cl146, Mg42–Cl146 and F136–Sn145 formed"}, {"state": "the saddle", "is": "a saddle", "energy_eV": -0.71, "lengths_Å": {"Cl149–Mg47": 2.49, "Sn145–F129": 2.08, "Sn145–Cl149": 3.74}, "angles_deg": {"Sn145–Cl149–Mg47": 106, "Cl149–Sn145–F129": 62}, "imaginary_wavenumber_per_cm": 36, "bonded_neighbours_Å": {"Mg47": "F118 1.97, F121 2.00, F111 2.02, F96 2.03, F128 2.04, Cl149 2.49", "F129": "Mg20 2.02, Mg22 2.24, Sn145 2.08", "Sn145": "F129 2.08, F136 2.08, Cl148 2.27, Cl147 2.32, Cl146 2.39", "Cl149": "Mg47 2.49, Mg46 2.54"}, "bader_charges_e": {"Mg47": 1.79, "F129": -0.82, "Sn145": 2.31, "Cl149": -0.84}, "gap_eV": {"r²SCAN+rVV10": 2.77, "HSE06-D3(BJ)": 3.71}, "dipole_e_Å": 0.01, "other_bonds_since_the_reactants": "Mg41–Cl146, Mg46–Cl149 and F136–Sn145 formed"}, {"state": "the path's end", "is": "a minimum", "energy_eV": -1.02, "lengths_Å": {"Cl149–Mg47": 2.49, "Sn145–F129": 2.08, "Sn145–Cl149": 4.36}, "bonded_neighbours_Å": {"Mg47": "F118 1.97, F121 1.98, F128 2.03, F111 2.03, F96 2.04, Cl149 2.49", "F129": "Mg20 2.06, Mg22 2.19, Sn145 2.08", "Sn145": "F136 2.08, F129 2.08, F94 2.37, Cl148 2.27, Cl147 2.37, Cl146 2.37", "Cl149": "Mg47 2.49, Mg46 2.49"}, "bader_charges_e": {"Mg47": 1.79, "F129": -0.82, "Sn145": 2.36, "Cl149": -0.84}, "gap_eV": {"r²SCAN+rVV10": 2.6, "HSE06-D3(BJ)": 3.55}, "dipole_e_Å": 0.06, "other_bonds_since_the_reactants": "Mg41–Cl146, Mg42–Cl147, Mg46–Cl149, F94–Sn145 and F136–Sn145 formed"}, {"state": "the surface after the step", "is": "a minimum", "lengths_Å": {"Cl149–Mg47": 2.44}, "bonded_neighbours_Å": {"Mg47": "F118 1.98, F121 2.00, F111 2.02, F128 2.04, F96 2.06, Cl149 2.44", "Cl149": "Mg47 2.44, Mg46 2.52"}, "bader_charges_e": {"Mg47": 1.78, "Cl149": -0.85}, "gap_eV": {"r²SCAN+rVV10": 4.68, "HSE06-D3(BJ)": 5.53}, "band_edges_from_the_vacuum_eV": {"r²SCAN+rVV10": {"highest_filled": -7.41, "lowest_empty": -2.72}, "HSE06-D3(BJ)": {"highest_filled": -8.06, "lowest_empty": -2.53}}, "dipole_e_Å": -0.18, "other_bonds_since_the_reactants": "Mg46–Cl149 formed"}, {"state": "the leaving gas", "is": "a molecule of SnCl₃F", "lengths_Å": {"Sn145–F129": 1.9}, "bonded_neighbours_Å": {"F129": "Sn145 1.90", "Sn145": "F129 1.90, Cl148 2.29, Cl146 2.29, Cl147 2.29"}, "bader_charges_e": {"F129": -0.69, "Sn145": 2.24}, "homo_lumo_gap_eV": {"r²SCAN+rVV10": 4.89, "HSE06-D3(BJ)": 5.87}}]}, "structures": {"about": "Positions in Å of the reacting groups and the atoms that hold them, with the vacuum along +z. The minima and saddles are r²SCAN+rVV10's. The slab is periodic in its plane, so two bonded atoms may be printed a cell apart.", "the path's start": "Mg20 0.00 1.52 13.42; Mg22 0.00 4.60 13.89; Mg41 -3.23 0.03 13.78; Mg42 -3.24 3.01 13.78; Mg46 3.24 0.02 13.78; Mg47 3.23 3.01 13.79; F94 -1.95 1.52 13.44; F96 1.99 4.53 13.94; F111 3.28 3.08 11.83; F118 4.47 1.52 13.88; F121 4.46 4.55 13.94; F128 1.95 1.51 13.46; F129 -0.02 2.82 14.95; F136 -0.01 0.22 14.95; Sn145 -0.03 1.53 16.68; Cl146 -2.48 1.52 16.25; Cl147 -0.07 3.41 18.02; Cl148 -0.03 -0.35 18.03; Cl149 2.42 1.55 16.29", "the saddle": "Mg20 0.02 1.51 13.44; Mg22 -0.01 4.61 13.87; Mg41 -3.27 -0.01 13.80; Mg42 -3.31 3.06 13.69; Mg46 3.27 0.09 13.86; Mg47 3.26 2.95 13.86; F94 -1.97 1.58 13.76; F96 1.97 4.51 13.96; F111 3.26 3.12 11.85; F118 4.57 1.52 13.50; F121 4.46 4.54 13.93; F128 1.92 1.51 13.33; F129 -0.01 2.71 15.06; F136 -0.06 0.20 15.02; Sn145 -0.71 1.45 16.55; Cl146 -2.79 0.29 16.38; Cl147 -1.61 3.40 17.42; Cl148 0.50 0.44 18.19; Cl149 2.97 1.57 15.91", "the path's end": "Mg20 0.08 1.52 13.46; Mg22 -0.02 4.62 13.84; Mg41 -3.35 -0.07 13.79; Mg42 -3.35 3.10 13.79; Mg46 3.30 0.09 13.88; Mg47 3.30 2.94 13.88; F94 -1.97 1.52 13.96; F96 1.97 4.49 13.96; F111 3.26 3.12 11.85; F118 4.60 1.52 13.46; F121 4.47 4.54 13.93; F128 1.95 1.52 13.36; F129 -0.11 2.80 15.05; F136 -0.11 0.23 15.05; Sn145 -1.25 1.52 16.21; Cl146 -2.90 -0.19 16.36; Cl147 -2.89 3.22 16.37; Cl148 -0.04 1.51 18.13; Cl149 3.10 1.52 15.91"}, "notes_on_the_results": {"doubts": ["At the saddle none of the step's own bonds is clearly forming or breaking: each is either well beyond a bond's length or little changed by the unstable mode, in which Cl147 moves most. So it's either a very loose saddle or that of another motion on the way, such as a group's turning. Values that rest on it are this path's, and a better path may lie lower.", "This path leaves the surface 0.32 eV above its lowest form, so its reaction energy, and any rise to its products, overstate what the exchange has to cost."]}, "run_times": ["search for a molecule's low forms with the learned potential OrbMol-v2, 2 runs (5 atoms): 13 to 14 s each on 8 vCPUs (AMD EPYC).", "search for the step's paths with the learned potential PET-MAD and D3(BJ), 2 runs (149 atoms): 4,585 to 5,190 s each on 16 vCPUs (AMD EPYC, Intel Xeon).", "r²SCAN+rVV10 relaxation, with the learned potential PET-MAD choosing the steps, 12 runs (144 to 149 atoms): 34 to 153 s each on 16 vCPUs (AMD EPYC, AMD EPYC 9755, Intel Xeon 6975P-C).", "r²SCAN+rVV10 single point, with a search for lower electronic states, 18 runs (144 to 149 atoms): 64 to 179 s each on 16 vCPUs (AMD EPYC, AMD EPYC 9755, Intel Xeon, Intel Xeon 6975P-C).", "r²SCAN+rVV10 relaxation of a molecule in the DFT code, with the learned potential PET-MAD choosing the steps, 4 runs (5 atoms): 15 to 23 s each on 8 vCPUs (AMD EPYC, AMD EPYC 9755).", "r²SCAN+rVV10 single point of a molecule in the DFT code, with a search for lower electronic states, 6 runs (5 atoms): 20 to 41 s each on 8 vCPUs (AMD EPYC, AMD EPYC 9755).", "r²SCAN+rVV10 search for saddles and their ends in the DFT code, with the learned potential PET-MAD choosing the steps, 2 runs (149 atoms): 779 to 6,154 s each on 16 vCPUs (AMD EPYC 9755, Intel Xeon).", "rev-vdW-DF2 single point of a molecule in the DFT code, with a search for lower electronic states, 5 runs (5 atoms): 17 to 33 s each on 8 vCPUs (AMD EPYC, AMD EPYC 9755).", "RPBE single point of a molecule in the DFT code, with a search for lower electronic states, 5 runs (5 atoms): 9 to 13 s each on 8 vCPUs (AMD EPYC, AMD EPYC 9755).", "HSE06-D3(BJ) single point of a molecule in the DFT code, with a search for lower electronic states, 3 runs (5 atoms): 20 to 33 s each on 8 vCPUs (AMD EPYC, AMD EPYC 9755).", "ωB97M-V single point of a molecule in the DFT code, with a search for lower electronic states, 3 runs (5 atoms): 51 to 82 s each on 8 vCPUs (AMD EPYC, AMD EPYC 9755).", "rev-vdW-DF2 single point, with a search for lower electronic states, 3 runs (144 atoms): 40 to 191 s each on 16 vCPUs (AMD EPYC, Intel Xeon).", "RPBE single point, with a search for lower electronic states, 3 runs (144 atoms): 31 to 46 s each on 16 vCPUs (AMD EPYC, Intel Xeon).", "HSE06-D3(BJ) single point, with a search for lower electronic states, 2 runs (144 atoms): 271 to 545 s each on 16 vCPUs (AMD EPYC, Intel Xeon).", "ωB97M-V single point, with a search for lower electronic states, 2 runs (144 atoms): 1,179 to 1,637 s each on 16 vCPUs (AMD EPYC, Intel Xeon).", "rev-vdW-DF2 single points on 4 structures in the DFT code, with a search for lower electronic states, 2 runs (149 atoms): 309 to 458 s each on 16 vCPUs (AMD EPYC 9755, Intel Xeon).", "RPBE single points on 4 structures in the DFT code, with a search for lower electronic states, 2 runs (149 atoms): 317 to 331 s each on 16 vCPUs (AMD EPYC 9755, Intel Xeon).", "HSE06-D3(BJ) single points on 4 structures in the DFT code, with a search for lower electronic states, 2 runs (149 atoms): 63 to 68 s each on one H100.", "ωB97M-V single points on 4 structures in the DFT code, with a search for lower electronic states, 2 runs (149 atoms): 135 to 145 s each on one H100.", "r²SCAN+rVV10 force constants by finite differences in the DFT code, 10 runs (144 to 149 atoms): 243 to 1,978 s each on 16 vCPUs (AMD EPYC, AMD EPYC 9755, Intel Xeon 6975P-C).", "r²SCAN+rVV10 force constants by finite differences in the DFT code, 4 runs (5 atoms): 67 to 119 s each on 8 vCPUs (AMD EPYC, AMD EPYC 9755).", "search for bound states with the learned potential PET-MAD and D3(BJ) (149 atoms): 223 s on 16 vCPUs (Intel Xeon).", "HSE06-D3(BJ) single point, with a search for lower electronic states (144 atoms): 17 s on one H100.", "ωB97M-V single point, with a search for lower electronic states (144 atoms): 32 s on one H200.", "search for low forms with the learned potential PET-MAD and D3(BJ) (144 atoms): 1,220 s on 16 vCPUs (AMD EPYC).", "r²SCAN+rVV10 relaxation of a molecule in the DFT code, with the learned potential OrbMol-v2 choosing the steps, 2 runs (5 atoms): 16 to 20 s each on 16 vCPUs (AMD EPYC).", "HSE06-D3(BJ) single point of a molecule in the DFT code, with a search for lower electronic states, 2 runs (5 atoms): 8 to 11 s each on one H200.", "ωB97M-V single point of a molecule in the DFT code, with a search for lower electronic states, 2 runs (5 atoms): 11 to 16 s each on one H200."]}